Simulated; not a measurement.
{"formula": "Mo", "space_group": "Im-3m", "property": "sound speeds, the Debye temperature, and rough estimates of the thermal conductivity", "method": {"name": "Christoffel's equation for sound, starting from the crystal as relaxed in BLYP", "program": "dft", "run_in": "BLYP", "by_quantity": ["Debye temperature, longitudinal speed of sound, transverse speed of sound: BLYP, from the elastic constants"], "in_general": "The elastic constants, from strained cells in the ground state's own method, give the speeds and the Debye temperature. Cahill's model gives the conductivity of a glass, and Slack's formula a rough one for the crystal, with no scattering calculated and the anharmonicity guessed from Poisson's ratio. In our test on 51 measured crystals, with r²SCAN's elastic constants, Slack's was typically off by a factor of 2.6, either way. The ground state's own program gives the stresses. Our own scripts fit the elastic constants to them, and apply the published formulas."}, "values": {"longitudinal_sound_speed_of_a_polycrystal_in_km/s": 6.17, "shear_sound_speed_of_a_polycrystal_in_km/s": 3.22, "Debye_mean_of_the_sound_speeds_in_km/s": 3.58, "highest_sound_speed_in_any_direction_in_km/s": 6.55, "lowest_sound_speed_in_any_direction_in_km/s": 2.91, "acoustic_impedance_of_a_polycrystal_in_MRayl": 59.9, "Debye_temperature_from_the_elastic_constants_in_K": 419, "least_lattice_thermal_conductivity_at_300_K_by_Cahill's_model_in_W/(m_K)": 0.94, "lattice_thermal_conductivity_at_300_K_by_Slack's_formula_in_W/(m_K)": null}, "structure": {"cell": {"a": 3.202}, "sites": [["Mo", "2a", 0, 0, 0]], "relaxed_in": "BLYP", "starting_structure": "a measured one from the Crystallography Open Database"}, "notes_on_the_results": {"notes": ["Sound, from the elastic constants by the DFT code's BLYP: in a polycrystal 6.17 km/s lengthwise and 3.22 in shear, from a bulk modulus of 236 GPa, a shear modulus of 100 GPa and a density of 9.71 g/cm³. Its acoustic impedance is 59.9 MRayl.", "The three waves' speeds in km/s are 6.55, 2.91 and 2.91 along a. Over all directions they range from 2.91 to 6.55.", "Debye temperature: 419 K, from a mean speed of 3.58 km/s, which is over the single crystal's directions and weights the slowest waves most.", "Cahill's model gives 0.94 W/(m K) at 300 K for the conductivity that its lattice would have as a glass, which is roughly the least that it could have.", "In BLYP it is a metal, whose electrons carry and scatter heat, so Slack's estimate is left out."]}, "run_times": {"this_calculation": ["BLYP relaxation in a fixed cell for the elastic constants, 2 runs (1 atom, 29×29×29 k-mesh, 1 step): 6 to 7 s each on 4 vCPUs (AMD EPYC)."]}}